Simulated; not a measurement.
{"formula": "SrCrSn(PO4)3", "space_group": "R-3", "property": "phonon spectrum", "method": {"name": "harmonic phonons by finite displacements in r²SCAN+U", "program": "Our DFT code for the forces and phonopy 4.13 for the interpolation, with our own scripts for the force constants and sums", "known_error": "In our tests of r²SCAN, 11 of 136 crystals with a measured structure had an imaginary mode, and in 7 crystals whose lowest mode was at 20i to 73i cm⁻¹, VASP's lay within 9 cm⁻¹ of it."}, "notes": ["The force constants are from frozen waves at 4 distinct wavevectors, on a superlattice that is at least 16 Å across.", "The LO–TO splitting is from Born charges and ε∞ found by perturbation theory in our DFT code with PBEsol+U, on the crystal as relaxed in PBEsol+U, with a U of 2.8 eV on Cr, so the longitudinal modes and the highest frequency are less sure than the rest.", "The optical frequencies at Γ are without the shift of the longitudinal modes.", "The zone's boundary is listed only where a wave doubles the cell.", "The dispersion's lines are in the reciprocal axes of the conventional cell, and run from Γ up to the wave that doubles the primitive cell. A point with * is interpolated, which is least sure for the lowest branches, and can make a real mode imaginary. At ζ = 0 the longitudinal modes have their shift for that direction. Only the lowest and the highest modes are listed, and … stands for the rest.", "A negative frequency is an imaginary one.", "Wavevectors q are in the reciprocal axes of the conventional cell.", "The values leave out spin–orbit coupling.", "The remaining notes are on the crystal's structure and ground state.", "In our tests on oxides, the gap in r²SCAN with a U missed measured ones by 0.5 eV on average, and was about as often too wide as too narrow.", "r²SCAN+U can choose the wrong magnetic order, or give one to a crystal that really has none."], "caution": "Some of these results are doubtful; see the notes after them.", "structure": {"cell": {"a": 8.344, "c": 22.941}, "sites": [["Sr", "3a", 0, 0, 0], ["Sr", "3b", 0, 0, 0.5], ["Cr", "6c", 0, 0, 0.1511], ["Sn", "6c", 0, 0, 0.352], ["P", "18f", 0.004, 0.2916, 0.7522], ["O", "18f", 0.0174, 0.2145, 0.6924], ["O", "18f", 0.0273, 0.8308, 0.5881], ["O", "18f", 0.0703, 0.8489, 0.1986], ["O", "18f", 0.0706, 0.8629, 0.9049]], "relaxed_in": "r²SCAN+U (U = 1 eV on Cr)", "starting_structure": "a calculated one from the Open Quantum Materials Database"}, "values": {"has_imaginary_modes": true, "most_imaginary_frequency_cm-1": -33, "most_imaginary_at": "q = (0, 1/2, 1)", "highest_frequency_cm-1": 1241, "optical_frequencies_at_gamma_cm-1": [45, 45, 68, 68, 83, 83, 95, 119, 119, 138, 139, 144, 144, 160, 173, 173, 174, 175, 175, 177, 183, 183, 187, 201, 201, 215, 215, 216, 222, 222, 252, 256, 256, 268, 268, 268, 280, 285, 285, 323, 323, 324, 326, 326, 340, 365, 365, 368, 368, 377, 386, 392, 392, 419, 419, 426, 430, 447, 447, 468, 468, 472, 477, 543, 543, 544, 544, 553, 560, 561, 561, 567, 575, 576, 576, 630, 643, 643, 660, 660, 683, 968, 968, 970, 970, 1030, 1030, 1033, 1033, 1036, 1036, 1040, 1040, 1044, 1044, 1045, 1051, 1103, 1104, 1104, 1108, 1108, 1148, 1188, 1211], "highest_longitudinal_frequency_at_gamma_cm-1": 1241, "frequencies_at_zone_boundary_cm-1": {"q = (0, 1/2, 1)": [-33, 47, 57, 59, 70, 80, 83, 90, 102, 107, 109, 110, 120, 124, 134, 140, 144, 147, 150, 165, 173, 173, 176, 189, 192, 196, 203, 206, 213, 221, 229, 230, 240, 241, 246, 255, 264, 268, 279, 290, 297, 300, 318, 318, 326, 333, 338, 342, 354, 360, 373, 374, 375, 383, 396, 401, 413, 420, 424, 429, 451, 457, 463, 467, 474, 478, 541, 544, 545, 549, 557, 558, 563, 565, 565, 573, 573, 580, 643, 645, 654, 658, 660, 672, 965, 966, 982, 993, 1023, 1028, 1036, 1037, 1038, 1040, 1042, 1043, 1044, 1045, 1053, 1060, 1100, 1102, 1105, 1111, 1141, 1163, 1202, 1225], "q = (0, 0, 3/2)": [26, 26, 31, 31, 88, 88, 92, 107, 107, 116, 116, 127, 127, 129, 129, 138, 153, 154, 154, 161, 161, 165, 182, 185, 187, 187, 204, 217, 217, 220, 222, 222, 248, 250, 250, 251, 252, 259, 259, 280, 280, 287, 315, 329, 329, 331, 344, 344, 354, 354, 364, 364, 396, 396, 409, 413, 413, 419, 426, 433, 453, 453, 464, 464, 471, 492, 546, 546, 547, 547, 556, 563, 566, 566, 567, 567, 568, 569, 648, 648, 656, 656, 665, 670, 968, 968, 973, 973, 1027, 1030, 1030, 1032, 1032, 1038, 1043, 1043, 1046, 1046, 1047, 1089, 1105, 1105, 1105, 1105, 1134, 1155, 1206, 1236], "q = (1/2, 0, 1/2)": [37, 47, 52, 56, 78, 83, 89, 96, 96, 102, 107, 112, 119, 121, 132, 147, 149, 156, 163, 167, 172, 174, 178, 181, 191, 192, 207, 210, 216, 221, 223, 225, 239, 243, 246, 254, 258, 260, 265, 270, 278, 293, 313, 326, 339, 346, 347, 350, 362, 364, 365, 369, 375, 378, 398, 406, 417, 418, 424, 431, 454, 458, 462, 468, 469, 474, 542, 546, 551, 551, 555, 555, 559, 566, 568, 568, 574, 578, 643, 646, 651, 652, 666, 674, 967, 970, 980, 982, 1024, 1026, 1032, 1032, 1037, 1038, 1043, 1045, 1049, 1049, 1054, 1068, 1099, 1103, 1106, 1114, 1150, 1165, 1207, 1209]}, "dispersion_cm-1": {"(ζ, 0, 0)": {"ζ = 0": [0, 0, 0, 45, 48, 68, 79, 83, 83, 95, 119, 119, 138, 139, 144, 144, 160, 173, 174, "…", 1108, 1148, 1174, 1188, 1211], "ζ = 3/4*": [11, 35, 47, 56, 65, 86, 90, 99, 101, 109, 113, 119, 127, 128, 137, "…", 1110, 1139, 1163, 1200, 1229], "ζ = 3/2": [-33, 47, 57, 59, 70, 80, 83, 90, 102, 107, 109, 110, 120, 124, 134, "…", 1111, 1141, 1163, 1202, 1225]}, "(ζ, ζ, 0)": {"ζ = 0": [0, 0, 0, 45, 48, 68, 79, 83, 83, 95, 119, 119, 138, 139, 144, 144, 160, 173, 174, "…", 1108, 1148, 1174, 1188, 1211], "ζ = 1/3*": [33, 47, 51, 53, 69, 81, 90, 92, 93, 100, 107, 113, 122, 125, 127, "…", 1113, 1147, 1163, 1204, 1217], "ζ = 1/2": [-33, 47, 57, 59, 70, 80, 83, 90, 102, 107, 109, 110, 120, 124, 134, "…", 1111, 1141, 1163, 1202, 1225]}, "(0, 0, ζ)": {"ζ = 0": [0, 0, 0, 45, 45, 68, 68, 83, 83, 95, 119, 119, 138, 144, 144, 144, 160, 173, 173, 174, 175, 175, 180, 183, 183, 201, 201, "…", 1104, 1104, 1108, 1108, 1172, 1188, 1241], "ζ = 3/4*": [28, 28, 47, 47, 62, 62, 75, 96, 96, 96, 117, 117, 129, 143, 144, 144, 157, 157, 159, 169, 169, 169, 182, 188, 188, "…", 1107, 1107, 1112, 1170, 1195, 1239], "ζ = 3/2": [26, 26, 31, 31, 88, 88, 92, 107, 107, 116, 116, 127, 127, 129, 129, 138, 153, 154, 154, 161, 161, 165, 182, "…", 1105, 1105, 1134, 1155, 1206, 1236]}}, "density_of_states": {"bin_width_cm-1": 100, "percent_of_modes": [8, 16, 14, 12, 10, 11, 6, 0, 0, 4, 12, 5, 2], "percent_imaginary": 0.3}, "mean_frequency_cm-1": null, "zero_point_energy_meV_per_atom": null, "vibrational_entropy_J_per_K_mol_atoms": null, "isochoric_heat_capacity_J_per_K_mol_atoms": null}, "ground_state": {"method": "r²SCAN+U", "program": "our DFT code", "energy_above_hull_meV_per_atom": 3, "magnetic_order": "antiferromagnetic"}, "notes_on_the_results": {"notes": ["There are imaginary modes at 1 of the 4 wavevectors that were calculated. The lowest calculated mode is 33i cm⁻¹ at q = (0, 1/2, 1). It has 59% of its kinetic energy on Sr and 30% on O, and moves the atoms mostly perpendicular to c. Sr moves furthest. So the crystal would distort at 0 K, unless zero-point motion prevents it. Heat can make such a structure stable, which harmonic phonons can't show.", "The sums over the modes don't count as values, since they need every mode to be real. With every imaginary mode, which is 0.3% of all, taken as a real one of the same size, the sums over the zone give a mean frequency of 489 cm⁻¹, a zero-point energy of 90.9 meV per atom, and at 298 K an entropy of 17.3 and a heat capacity of 16.3 J/(K·mol of atoms). The lowest gap in the spectrum runs from 437 to 447 cm⁻¹.", "The forces are those of its calculated antiferromagnetic order at 0 K."]}, "run_times": {"this_property": ["Our DFT code, r²SCAN+U single point, 169 runs (spin-polarised): from 26 s (36 atoms, 32 k-points) to 82 s (72 atoms, 16 k-points) on 16 vCPUs (AMD EPYC), summing to 2.5 h.", "Our DFT code, PBEsol+U single point (36 atoms, 25 k-points, spin-polarised): 31 s on 4 vCPUs (AMD EPYC).", "Our DFT code, PBEsol+U single point (36 atoms, 98 k-points, spin-polarised): 26 s on 16 vCPUs (AMD EPYC).", "Our DFT code, PBEsol+U relaxation (36 atoms, 25 k-points, spin-polarised, 6 steps): 22 s on 16 vCPUs (AMD EPYC).", "Our DFT code, PBEsol+U single point with band energies, 3 runs (36 atoms, 98 k-points, spin-polarised): from 33 s (bands at 44 k-points) to 51 s (bands at 30 k-points) on 16 vCPUs (AMD EPYC), summing to 2.2 min.", "Our DFT code, PBEsol+U DFPT permittivity and Born charges with their ground state (36 atoms, 25 k-points, further k-points of its own for the field's response, spin-polarised): 58 s on 16 vCPUs (AMD EPYC).", "phonopy, phonon spectrum and thermal properties from given force constants (36 atoms): 19 s on 4 vCPUs (AMD EPYC).", "phonopy, phonon density of states from given force constants (36 atoms): 8 s on 4 vCPUs (AMD EPYC).", "phonopy, phonon dispersion from given force constants (36 atoms): 2 s on 4 vCPUs (AMD EPYC).", "Together these used 41 vCPU-hours."]}}